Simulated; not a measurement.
{"formula": "AgVF6", "space_group": "P4_2/mcm", "property": "effective masses", "method": {"name": "r²SCAN without spin–orbit coupling or phonons, as the bare bands' conductivity masses, averaged over each edge's carriers at 300 K", "program": "The DFT code and BoltzTraP2 26.3.1"}, "notes": ["A carrier's mass is the harmonic mean over directions.", "The distance to the next band is the least at one k-point, among the states within 0.1 eV of the edge.", "The remaining notes are on the crystal's structure and ground state.", "r²SCAN puts Cu's and Ag's filled d levels too high, so such a compound's gap is typically 1 to 2 eV too narrow, and can close."], "caution": "Some of these results are doubtful; see the notes after them.", "structure": {"cell": {"a": 4.79, "c": 9.139}, "sites": [["Ag", "2b", 0, 0, 0.25], ["V", "2c", 0.5, 0.5, 0], ["F", "4i", 0.236, 0.236, 0], ["F", "8o", 0.3128, 0.3128, 0.3624]], "relaxed_in": "r²SCAN", "starting_structure": "a guess, made by putting other elements into another crystal's structure, and relaxing or resizing it with learned potentials"}, "values": {"electron_mass_mₑ": 24, "electron_masses_by_direction_mₑ": {"in the ab plane": 32, "along c": 16}, "electron_density_of_states_mass_mₑ": 23, "effective_density_of_conduction_states_at_300_K_per_cm3": 2.8e+21, "conduction_bottom_at": "M", "distance_to_the_next_conduction_band_eV": 0.0, "hole_mass_mₑ": 3.9, "hole_masses_by_direction_mₑ": {"in the ab plane": 3.6, "along c": 4.6}, "hole_density_of_states_mass_mₑ": 4.1, "effective_density_of_valence_states_at_300_K_per_cm3": 2e+20, "valence_top_at": "M", "distance_to_the_next_valence_band_eV": 0.07}, "ground_state": {"method": "r²SCAN", "program": "dft", "energy_above_hull_meV_per_atom": 7, "magnetic_order": "none"}, "notes_on_the_results": {"notes": ["The gap of these bands, 1.33 eV, is well under HSE06's with spin–orbit coupling, 2.41, so their edges may be other states than the real ones, or have other shapes.", "The remaining notes are on the crystal's structure and ground state.", "The crystal lies 7 meV per atom above another structure of this formula, one from Alexandria in space group R-3."], "on_the_method": {"known_error": "We have no test on bands as narrow as its electrons' and holes', whose masses depend strongly on the functional, and whose real carriers often hop as small polarons."}}, "run_times": {"this_property": ["r²SCAN single point with band energies (16 atoms, 75 k-points, bands at 40 k-points): 12 s on 4 vCPUs (AMD EPYC).", "r²SCAN single point with band energies, 4 runs (16 atoms, 75 k-points): from 7 s (bands at 72 k-points) to 17 s (bands at 320 k-points) on 16 vCPUs (AMD EPYC), summing to 53 s.", "BoltzTraP2, band interpolation and Boltzmann transport (16 atoms, 12 bands, 299 irreducible k-points): 12 s on 4 vCPUs (AMD EPYC).", "Together these used 16 vCPU-minutes."]}}